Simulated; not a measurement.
{"formula": "Ag4Au3Zn", "space_group": "Immm", "property": "electric field gradients and quadrupole couplings", "method": {"name": "r²SCAN", "program": "dft", "known_error": "These runs use's own PAW data, which differ from the ground state's."}, "notes": ["The gradients are for atoms at rest. Vzz is the tensor's principal value of largest size. A coupling is the size of eQVzz/h, for the isotope's tabulated quadrupole moment Q (Stone, IAEA, INDC(NDS)-0833, 2021). A site's number counts its element's sites in the structure's order.", "Spin–orbit coupling is left out, which can move the gradients at and beside Au. In our tests it moved some heavy elements' by next to nothing, and Bi's in Bi₂Se₃ by over half."], "caution": "Some of these results are doubtful; see the notes after them.", "structure": {"cell": {"a": 4.692, "b": 4.749, "c": 12.266}, "sites": [["Ag", "4i", 0, 0, 0.2512], ["Ag", "4j", 0.5, 0, 0.1228], ["Au", "2a", 0, 0, 0], ["Au", "4j", 0.5, 0, 0.3787], ["Zn", "2c", 0.5, 0.5, 0]], "relaxed_in": "r²SCAN", "starting_structure": "a calculated one from the Alexandria database"}, "values": {"sites": {"Ag1": {"Vzz_1e21_V_per_m2": null}, "Ag2": {"Vzz_1e21_V_per_m2": 3.01, "asymmetry": 0.32}, "Au1": {"Vzz_1e21_V_per_m2": 6.03, "asymmetry": 0.6, "Vzz_axis": "along a", "isotope": "197Au", "quadrupole_coupling_size_MHz": 79.8, "highest_NQR_line_MHz": 42.2}, "Au2": {"Vzz_1e21_V_per_m2": 6.94, "asymmetry": 0.16, "Vzz_axis": "along a", "isotope": "197Au", "quadrupole_coupling_size_MHz": 91.8, "highest_NQR_line_MHz": 46.1}, "Zn": {"Vzz_1e21_V_per_m2": 1.97, "asymmetry": 0.19, "isotope": "67Zn", "quadrupole_coupling_size_MHz": 5.8, "highest_NQR_line_MHz": 1.73}}}, "ground_state": {"method": "r²SCAN", "program": "dft", "energy_above_hull_meV_per_atom": 63, "magnetic_order": "none"}, "notes_on_the_results": {"notes": ["In 10²¹ V/m², Vzz comes out as −0.18 (asymmetry 0.10) at Ag1. That isn't given as a value, since it changes much with the k-points.", "At Au1, a coarser mesh of k-points changes the gradient by 10%.", "At Au2, a coarser mesh of k-points changes the gradient by 11%.", "By Löwdin's projections in the DFT code, Au1's d orbitals hold 9.79 electrons, and dxy + dx²−y² − (dxz + dyz)/2 − dz² is −0.01, with z along the axis of Vzz; Au2's d orbitals hold 9.79 electrons, and dxy + dx²−y² − (dxz + dyz)/2 − dz² is 0.00, with z along the axis of Vzz. These counts move charge from anions to cations, so they compare only between sites with like neighbours, and to about 0.03 electron. A positive imbalance makes Vzz more positive, but uneven p orbitals, which aren't counted, often outweigh it.", "The gradient at Au1 and Au2 is less sure than the known error says. Those of linear gold(I) were 11 to 38% too small, and those of square-planar gold(III) up to 1.9 mm/s off, most of all where the measured one is near zero.", "At Ag2 and Zn, a coarser mesh of k-points may change the gradient by up to a quarter, or by 0.04 × 10²¹ V/m² where it is small."]}, "run_times": {"this_property": ["r²SCAN single point with electric field gradients (8 atoms, 3,087 k-points): 86 s on 4 vCPUs (Intel Xeon).", "r²SCAN single point with electric field gradients on a coarser k-mesh as a check (8 atoms, 1,536 k-points): 39 s on 4 vCPUs (Intel Xeon).", "r²SCAN single point (8 atoms, 768 k-points): 59 s on 4 vCPUs (Intel Xeon).", "Together these used 12 vCPU-minutes."]}}